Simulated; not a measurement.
{"formula": "RbPb2Br5", "space_group": "I4/mcm", "property": "the gap's shift by zero-point motion and by warming, and its slope", "method": {"name": "the gap with temperature, starting from the crystal as relaxed in r²SCAN+rVV10", "program": "VASP 6.6.1; our DFT code; the learned potential PET-OMAD", "settings": {"functional": "r2SCAN"}, "run_in": "r²SCAN", "in_general": "Second-order perturbation theory (Allen, Heine and Cardona, non-adiabatic) shifts the ground state's band edges by PBEsol's or r²SCAN's harmonic phonons, corrected for long polar waves. Thermal expansion comes from a learned potential, which relaxes the crystal itself, and its effect from the ground state's method. Anharmonicity, spin–orbit coupling and excitons are omitted. PBE's zero-point shifts mostly lie within 25% of measured ones (Miglio and others, 2020), and slopes are usually too gentle. A run that names no functional takes r²SCAN where the tool allows that for the crystal, and otherwise PBEsol. In our tests on 15 crystals, r²SCAN's zero-point shifts were 40% over measured ones at the median. PBEsol's shifts are ABINIT's or Quantum ESPRESSO 7.5's, with our own pseudopotentials. r²SCAN's are VASP's, from displaced supercells. Our scripts join the sums and work out α, the expansion, supercells' force constants and, outside ABINIT, the longest waves."}, "structure": {"cell": {"a": 8.394, "c": 14.41}, "sites": [["Rb", "4a", 0, 0, 0.25], ["Pb", "8h", 0.1633, 0.6633, 0], ["Br", "4c", 0, 0, 0], ["Br", "16l", 0.1549, 0.6549, 0.3629]], "relaxed_in": "r²SCAN+rVV10", "starting_structure": "a measured one from the Crystallography Open Database"}, "values": {"zero-point_shift_of_the_gap_with_r²SCAN's_phonons_in_meV": null, "shift_of_the_gap_at_300_K_from_the_static_crystal's_with_r²SCAN's_phonons_in_meV": null, "change_of_the_gap_with_temperature_near_300_K_with_r²SCAN's_phonons_in_meV/K": null, "change_of_the_gap_with_temperature_near_300_K_at_a_fixed_lattice_with_r²SCAN's_phonons_in_meV/K": -0.861, "zero-point_shift_of_the_gap_at_a_fixed_lattice_with_r²SCAN's_phonons_in_meV": -216, "shift_of_the_gap_at_300_K_at_a_fixed_lattice_with_r²SCAN's_phonons_in_meV": -412, "band_gap_at_300_K_with_r²SCAN's_phonons_in_eV": null, "Fröhlich_coupling_α_of_the_more_strongly_coupled_carrier_with_r²SCAN's_phonons": 6.8}, "notes_on_the_results": {"notes": ["The gap with temperature, by the non-adiabatic theory of Allen, Heine and Cardona in VASP, with r²SCAN's electrons and harmonic phonons in the ground state's own cell. Between the ground state's band edges this calculation has a gap of 3.38 eV.", "At a fixed lattice, zero-point motion moves the valence edge (at a point near k = (0.56, 0, 0.03)) by +146 meV and the conduction edge (at the zone-boundary point k = (0, 0, 1)) by −70, and so the gap by −216. At 300 K these are +309, −104 and −412 meV.", "For comparison, the long-range field of polar phonons alone would bind a hole by 100 meV (α = 6.8, with ⟨√m⟩² = 1.5 electron masses), and an electron by 63 meV (α = 4.4, with ⟨√m⟩² = 0.62 electron masses). That is Fröhlich's αħω, with ε∞ = 4.5, ε₀ = 29.9 and a mean polar phonon of 15 meV. The Born charges and ε∞ are by perturbation theory in our DFT code, with r²SCAN.", "The phonons' mean energy is 10 meV. The atoms' root mean square displacements along one axis at 0 and 300 K are, in pm: Br 5.3 and 14.3; Rb 5.7 and 16.1; Pb 4.4 and 15.6.", "The thermal expansion is left out, since in the learned potential PET-OMAD, which relaxes the structure in place of DFT, some modes change so steeply with strain that the approximation fails by 300 K, as it does near a soft mode or in a very anharmonic crystal. Taken at face value it gives a mean linear coefficient of 63.5 × 10⁻⁶/K.", "Without the expansion there are no totals. At a fixed lattice, the gap changes by −0.861 meV/K near 300 K.", "The phonons were calculated in one supercell, of 64 atoms and with one wave vector for its electrons, and interpolated to a mesh of 10×10×10, with a correction for longer polar waves. Halving that mesh moves the shifts at 0 and 300 K by 37 and 5 meV, and the slope by 0.18 meV/K, so they are rough. A hole couples so strongly that it may well trap itself, which this theory leaves out. The sum's broadening, of 20 meV, makes the polar phonons' part of the slope a tenth or two too steep. The valence edge's shift was taken 0.08 Å⁻¹ from it, at the nearest point that the sums' meshes hold, which makes it less sure. The conduction edge's shift was taken 0.09 Å⁻¹ from it, at the nearest point that the sums' meshes hold, which makes it less sure. Spin–orbit coupling is left out, which with Pb can change an edge and its shift."]}, "run_times": {"this_calculation": ["Our DFT code, r²SCAN single point (16 atoms, 16 k-points): 5 s on 4 vCPUs (AMD EPYC).", "Our DFT code, r²SCAN DFPT permittivity and Born charges with their ground state (16 atoms, 16 k-points, further k-points of its own for the field's response): 14 s on 16 vCPUs (Intel Xeon).", "The learned potential PET-OMAD, relaxation, and quasi-harmonic phonons in supercells (16-atom unit cell): 93 s on 4 vCPUs (Intel Xeon).", "Our DFT code, r²SCAN+rVV10 single point with band energies (16 atoms, 16 k-points, bands at 1 k-point): 7 s on 4 vCPUs (Intel Xeon)."]}}